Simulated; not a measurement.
{"formula": "Ti3MnC2As2", "space_group": "P3m1", "property": "magnetocrystalline anisotropy and orbital moments", "method": {"name": "r²SCAN with spin–orbit coupling, in the projected form, by second variation, summed by tetrahedra", "program": "dft", "known_error": "On 20 ferromagnetic metals in our tests, given their measured structures and orders, it had the measured easy direction for 16 and the anisotropy constant within a factor of two for 10, but another order can reverse its sign. r²SCAN has no unique form for spins that can tilt. On 60 random magnets with small cells, in the DFT code but with smearing, older PAW data and coarser k-meshes, the spin–orbit part in its multicollinear form, which we trust less, differed from the projected form's by a median of 21%, and had the other sign for 6. In the projected form, second variation came within 10% of self-consistent runs for 56 of the 58 of those that had both."}, "notes": ["The anisotropy is for 0 K, and includes the dipolar energy. We haven't tested the orbital moments against measurements.", "An element's sites are numbered as they come in the structure.", "The remaining notes are on the crystal's structure and ground state.", "r²SCAN can give a metal moments that are too large, or that the real one lacks, and can choose the wrong order."], "caution": "The crystal's structure or ground state is in some doubt; see the notes after the results.", "values": {"anisotropy_constant_MJ_per_m3": -0.37, "anisotropy_energy_meV_per_magnetic_atom": -0.23, "easy_plane_at_right_angles_to": "c", "direction_is_clear_of_the_k_point_error": true, "field_that_turns_it_out_of_the_plane_T": 4.0, "spin_magnetisation_T": 0.23, "orbital_moments_μB": {"spins along c": {"Ti1": -0.006, "Ti3": -0.003, "Mn": 0.012}, "spins along a": {"Ti1": -0.006, "Ti3": -0.002, "Mn": 0.015}}}, "structure": {"cell": {"a": 3.196, "c": 11.556}, "sites": [["Ti", "1a", 0, 0, 0], ["Ti", "1a", 0, 0, 0.3188], ["Ti", "1b", "1/3", "2/3", 0.5147], ["Mn", "1b", "1/3", "2/3", 0.8193], ["C", "1c", "2/3", "1/3", 0.4169], ["C", "1c", "2/3", "1/3", 0.9062], ["As", "1a", 0, 0, 0.6785], ["As", "1b", "1/3", "2/3", 0.1595]], "relaxed_in": "r²SCAN", "starting_structure": "a calculated one from the Open Quantum Materials Database"}, "ground_state": {"method": "r²SCAN", "program": "dft", "energy_above_hull_meV_per_atom": 93, "magnetic_order": "ferromagnetic", "kind_of_order_is_decided_in_this_method": false}, "notes_on_the_results": {"notes": ["Spin–orbit coupling is added to the collinear state by second variation. In r²SCAN the spin moments within atomic spheres are Ti1 −0.10, Ti2 −0.05, Mn 2.33, C2 −0.09, As1 −0.08 μB.", "The spins lie in the plane at right angles to c. Along c they cost 0.233 meV per magnetic atom more, so K = −0.366 MJ/m³, to within about 0.032 from the k-points and how they are summed.", "In meV per magnetic atom, the energy along a less that along c is made of −0.185 from spin–orbit coupling in second variation with smearing, +0.016 from removing the smearing and −0.064 from the dipolar fields between the atoms (without a sample's shape). Half the change in each element's spin–orbit energy is Ti −0.006, Mn −0.161, C −0.001, As −0.020. That splits what two elements cause together equally between them, and would add up to the first part if second order were exact.", "Orbital moments are means over a site's atoms, projected on orthogonalised (Löwdin) atomic orbitals, in second variation, and positive where parallel to the atom's spin.", "As a magnet it has no easy axis, and so no magnetic hardness.", "The dipolar part is summed over the spin density of the run without spin–orbit coupling. It leaves out each atom's field on itself, taking an atom to be all the points that lie nearest to it.", "In its projected form, r²SCAN sees the spin density only along the direction that is being tested, so a tilt of the spins away from that direction has no exchange field.", "The finest k-mesh has 3,600 points. The directions' energies are summed on it by tetrahedra, which have no smearing but converge more slowly with the k-mesh. The density, the spin and orbital moments and the elements' shares have a Gaussian smearing of 0.1 eV. The PAW data and the cutoff, of 528 eV, are the defaults of the DFT code.", "The remaining notes are on the crystal's structure and ground state.", "The magnetic order is undecided, since the lowest states are too close to rank with confidence."]}, "run_times": {"this_property": ["r²SCAN single point (8 atoms, 450 k-points, spin-polarised): 39 s on 4 vCPUs (Intel Xeon).", "NumPy and SciPy, dipolar sum over the spin density: 6 s on 4 vCPUs (Intel Xeon).", "r²SCAN single point with force-theorem magnetic anisotropy, continued from the converged state (8 atoms, 450 k-points, 3,600-point k-mesh for the non-self-consistent bands, spin-polarised): 4.5 min on 4 vCPUs (Intel Xeon).", "Together these used 21 vCPU-minutes."]}}